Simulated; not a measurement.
{"film": "amorphous In–Ga–Zn oxide (In:Ga:Zn = 1:1:4)", "defect": "one added H", "method": "Plane-wave PAW DFT in VASP 6.6.1, with the potentials In_d, Ga_d_GW, Zn, O and H, at 450 eV, in a periodic amorphous cell of about 72 metal atoms, made self-consistent at the one k-point (¼, ¼, ¼). Each run begins with a rough one in PBEsol, which in a charged cell gives a BRMIX warning, as it starts from neutral atoms. Every run is a single point at a structure that r²SCAN relaxed in our DFT code, in a cell that a learned potential had quenched. A defect's structure is a minimum from a search about one site. It needn't be the lowest there, nor its charge the stable one. The cell has one defect for about 100 O, and a uniform background cancels any charge. Its O are matched to the perfect film's by the least movement, which also names any vacant site, and a distance from the defect is from the nearest of that site and its H. The O K edge is the absorption of X-rays by one O's 1s electron, in the dipole approximation, as the mean of three polarisations. The cell is made self-consistent, without spin, with a whole 1s electron or half of one taken from that O and from the cell, in the meta-GGA r²SCAN or LAK. With that density held, the empty levels are found at four special k-points. A line's energy is its level, plus the cost in total energy of the whole hole in the same functional, plus one constant for each method, which puts crystalline ZnO's highest peak at 537.6 eV, the median of seven published spectra, which span 1.1 eV. Lines are Gaussians, 1 eV wide at half height, and there are no vibrations or excitations of a second electron. Everything is for 528 to 548 eV. The edge is where the cross-section first reaches 0.25 Mb, the mean energy is weighted by it, and a peak is a maximum that stands out by 3% of the highest. An initial-state shift is the depth of r²SCAN's 1s level with no hole, less the mean in the perfect cell. For that, the levels of the half of the atoms that lie furthest from the defect are aligned with the perfect cell's. The O is the hydroxyl's, or at a vacancy the one within 4 Å whose level the vacancy changes most, up or down. It's compared with the O at the same site of the perfect film. A film's spectrum would be the mean over all its O. The initial-state shifts aren't corrected for the charged defect's periodic images or background. In, Ga and Zn count as bonded to O within 2.65, 2.35 and 2.5 Å, and to H within 2.45, 2.2 and 2.25, and H to O within 1.3.", "film's_making": "The film is modelled by 6 cubic, periodic and stoichiometric cells of 156 atoms, with no surface and no hydrogen of their own. A learned potential cooled each from a melt, at 10 K/ps from 1,900 to 700 K, at no pressure. 2 more of this film's cells were dropped for beginning to crystallise. r²SCAN relaxed the cells to zero pressure, though a cube keeps a shear stress of about 1 GPa, and aged them: it put a vacancy (neutral, and +2) or a proton at each O, or a hydride beside each metal atom, relaxed, undid that and relaxed again, and kept any form that was over 0.04 eV lower with no O–O or metal–metal bond. A wider search can still find lower ones. A sputtered or ALD film isn't made so, and its structure may differ.", "known_errors": "At three sites in r²SCAN with a whole hole, a 3×3×3 mesh in place of the four k-points changed the cross-section by 1% on average, and moved the edge and peaks by at most 0.1 eV, though a faint peak can come or go. No larger cell was tried, and no second code has repeated a spectrum.", "lab_check": "Six measured peaks of crystalline β-Ga₂O₃, In₂O₃ and Mg(OH)₂ were compared with our nearest ones. On the scale that we had fixed beforehand, from the highest peaks of ZnO and MgO, r²SCAN's with a whole hole were 1.0 eV off on average, or 30% of the peaks' spacing, which misses our bar of 15%. That matched different peaks of MgO, so after seeing the spectra we set the scale here on ZnO alone. On it the miss is 0.5 eV (15%) with a whole hole in either functional, which is no fresh test. Half a hole does as well on the oxides, but gives no separate first peak in the hydroxide. The heights weren't checked, and we found no measured spectrum of a film like these or of a defect.", "series": "O K edges: added H atoms in amorphous In–Ga–Zn oxide (In:Ga:Zn = 1:1:4)", "cell": {"name": "cell 2, site 119", "atoms_with_no_defect": "In12 Ga12 Zn48 O84", "side_Å": 12.43, "film's_density_g/cm³": 5.7}, "charge": "+1", "hydrogen_is": "a hydroxyl", "atoms_within_4_Å_of_the_defect_or_described_below,_by_their_numbers_in_this_cell,_xyz_in_Å": "H 156: 0.00 0.00 0.00; O 119: 0.88 0.23 -0.35; O 114: -1.89 -0.08 0.84; Zn 51: -2.20 -0.47 -0.99; Zn 69: 2.03 -1.04 0.98; In 2: 0.92 2.41 -0.11; O 79: 0.72 -0.56 2.53; In 0: 1.20 -0.95 -2.26; Zn 45: -1.09 -1.28 2.15; O 94: 1.40 -2.42 -0.44; O 126: -1.01 -1.06 -2.44; O 154: -1.09 2.72 0.52; Ga 18: -2.21 1.61 1.45; O 137: 0.23 2.33 -2.21; O 152: -1.27 -2.99 1.29; O 155: -2.81 1.22 -1.74; Zn 61: 0.34 1.23 3.29; O 140: 1.55 2.29 2.27; Ga 13: -1.55 2.26 -2.59; O 111: 3.04 2.31 -0.24; O 113: 3.79 -0.06 0.87; Zn 43: 0.32 -3.86 0.61; O 122: -1.69 1.53 3.24", "about_this_form": ["The film doesn't go back once this defect is undone, so its changes include a lasting rearrangement."], "O": "atom 119", "is": "a hydroxyl's O", "neighbours_(and_how_many_O_each_metal_has)": "Zn at 2.16 Å (5 O), In at 2.20 Å (6 O), In at 2.26 Å (6 O); H at 0.977 Å", "from_the_defect_Å": 0.98, "in_the_perfect_film": "Zn at 2.08 Å (4 O), Zn at 2.12 Å (5 O), In at 2.15 Å (6 O), In at 2.18 Å (6 O)", "moved_from_there_Å": 0.24, "initial-state_shift_in_r²SCAN_eV": 0.86, "of_which_the_change_from_the_perfect_film_eV": 1.13, "absorption_in_the_perfect_film": {"cross-section_in_Mb_at_every_0.5_eV_from_528_eV": {"r²SCAN, whole hole": "0.00 0.00 0.00 0.00 0.01 0.04 0.11 0.26 0.48 0.74 0.95 1.03 0.94 0.80 0.75 0.75 0.68 0.60 0.61 0.65 0.61 0.55 0.57 0.65 0.70 0.64 0.55 0.51 0.48 0.46 0.45 0.39 0.29 0.24 0.24 0.25 0.27 0.31 0.36 0.38 0.38", "r²SCAN, half a hole": "0.00 0.00 0.00 0.01 0.04 0.08 0.18 0.32 0.51 0.76 0.98 1.07 0.98 0.86 0.86 0.86 0.79 0.81 0.84 0.79 0.67 0.62 0.68 0.83 0.88 0.79 0.71 0.65 0.61 0.60 0.57 0.44 0.32 0.29 0.29 0.30 0.34 0.39 0.42 0.43 0.41", "LAK, whole hole": "0.00 0.00 0.00 0.00 0.01 0.05 0.12 0.28 0.50 0.75 0.95 1.01 0.92 0.78 0.74 0.73 0.65 0.57 0.59 0.62 0.58 0.52 0.53 0.61 0.66 0.62 0.53 0.49 0.47 0.45 0.44 0.38 0.29 0.24 0.23 0.25 0.27 0.31 0.36 0.38 0.37"}, "peaks_in_eV_(and_Mb)": {"r²SCAN, whole hole": "533.5 (1.03), 537.5 (0.65), 540.0 (0.70)", "r²SCAN, half a hole": "533.5 (1.07), 537.0 (0.84), 539.9 (0.88)", "LAK, whole hole": "533.4 (1.01), 537.5 (0.62), 540.0 (0.66)"}, "edge_eV": {"r²SCAN, whole hole": 531.47, "r²SCAN, half a hole": 531.28, "LAK, whole hole": 531.43}, "mean_energy_eV": {"r²SCAN, whole hole": 538.23, "r²SCAN, half a hole": 538.37, "LAK, whole hole": 538.2}}, "absorption_with_the_defect": {"cross-section_in_Mb_at_every_0.5_eV_from_528_eV": {"r²SCAN, whole hole": "0.00 0.00 0.00 0.00 0.00 0.00 0.00 0.00 0.01 0.06 0.16 0.35 0.58 0.87 1.14 1.26 1.12 0.94 0.87 0.86 0.77 0.72 0.81 0.87 0.79 0.71 0.71 0.69 0.64 0.58 0.50 0.43 0.40 0.37 0.36 0.38 0.39 0.37 0.33 0.31 0.30", "r²SCAN, half a hole": "0.00 0.00 0.00 0.00 0.00 0.00 0.00 0.01 0.04 0.10 0.21 0.33 0.47 0.63 0.79 0.92 0.93 0.88 0.91 0.88 0.84 0.90 1.01 1.02 0.89 0.88 0.98 1.01 0.97 0.84 0.70 0.59 0.52 0.47 0.45 0.47 0.47 0.44 0.41 0.39 0.36", "LAK, whole hole": "0.00 0.00 0.00 0.00 0.00 0.00 0.00 0.00 0.01 0.05 0.14 0.32 0.57 0.89 1.17 1.29 1.16 0.95 0.85 0.84 0.77 0.68 0.75 0.83 0.79 0.70 0.67 0.66 0.61 0.56 0.49 0.43 0.39 0.38 0.37 0.38 0.39 0.36 0.33 0.31 0.30"}, "peaks_in_eV_(and_Mb)": {"r²SCAN, whole hole": "535.5 (1.26), 539.4 (0.87), 545.8 (0.39)", "r²SCAN, half a hole": "535.7 (0.94), 537.1 (0.92), 539.2 (1.04), 541.5 (1.01)", "LAK, whole hole": "535.5 (1.29), 539.6 (0.83)"}, "edge_eV": {"r²SCAN, whole hole": 533.26, "r²SCAN, half a hole": 533.17, "LAK, whole hole": 533.33}, "mean_energy_eV": {"r²SCAN, whole hole": 539.27, "r²SCAN, half a hole": 539.91, "LAK, whole hole": 539.25}}, "change_from_the_perfect_film_eV": {"edge": {"r²SCAN, whole hole": 1.79, "r²SCAN, half a hole": 1.89, "LAK, whole hole": 1.9}, "mean energy": {"r²SCAN, whole hole": 1.04, "r²SCAN, half a hole": 1.54, "LAK, whole hole": 1.05}}, "run_times": ["r²SCAN ground state, with core levels and field gradients, in VASP, 2 runs (156 to 157 atoms): 629 to 633 s each on 16 vCPUs (AMD EPYC, Intel Xeon).", "r²SCAN single point with a core hole, and its absorption at that density, in VASP, 2 runs (156 to 157 atoms): 1,186 to 1,303 s each on 16 vCPUs (AMD EPYC, Intel Xeon).", "r²SCAN single point with half a core hole, and its absorption at that density, in VASP, 2 runs (156 to 157 atoms): 1,066 to 1,161 s each on 16 vCPUs (AMD EPYC).", "LAK single point with a core hole, and its absorption at that density, in VASP, 2 runs (156 to 157 atoms): 1,343 to 1,497 s each on 16 vCPUs (AMD EPYC, Intel Xeon).", "LAK ground state, with core levels and field gradients, in VASP, 2 runs (156 to 157 atoms): 452 to 540 s each on 16 vCPUs (AMD EPYC, Intel Xeon)."]}